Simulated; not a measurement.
{"formula": "NaPaP2", "space_group": "R-3m", "property": "refractive index and optical absorption", "method": {"name": "r²SCAN by independent particles, moved to HSE06's gap, without excitons, local fields, phonons or spin–orbit coupling", "program": "dft", "known_error": "In our tests on 54 crystals with direct gaps over 1.2 eV, it missed the refractive index measured below the gap by 3% on average, while Abbe numbers were about a quarter too high, and absorption near the edge was often only half the measured."}, "notes": ["If p, d or f levels of Pa form a band edge, spin–orbit coupling mixes them, which can brighten a weak or forbidden transition, though not one that parity forbids. r²SCAN misplaces the f levels of Pa, so the transitions from or to them are unreliable.", "The onsets share the error of HSE06's gap. In our three tests on gaps that end in an empty f level, HSE06 without spin–orbit coupling lay 0 to 1.1 eV above the measured optical gap.", "Coordinates of k are in the reciprocal axes of the conventional cell.", "The remaining notes are on the crystal's structure and ground state.", "Few compounds of Pa have been made, so a missing competing phase is likelier than usual.", "The gap in r²SCAN is typically 20 to 30% too narrow, by our tests.", "With spin–orbit coupling a gap in r²SCAN is usually too narrow, so it needn't be nearer the real one than the gap without."], "caution": "Some of these results are doubtful; see the notes after them.", "values": {"refractive_index_at_long_wavelengths": 3.2, "electronic_permittivity": 10.2, "refractive_index_at_589_nm": 4.62, "refractive_index_at_589_nm_by_polarisation": {"across c": 4.95, "along c": 3.88}, "birefringence_at_long_wavelengths": 0.618, "birefringence_at_589_nm": 1.073, "abbe_number": null, "onset_of_direct_absorption_at_1_per_μm_eV": 2.05, "onset_above_band_gap_eV": 0.11, "onset_of_direct_absorption_at_10_per_μm_eV": 2.09, "direct_absorption_at_589_nm_per_μm": 11, "efficiency_of_an_ideal_solar_cell_0.5_μm_thick_by_direct_absorption_percent": 20.4}, "structure": {"cell": {"a": 4.13, "c": 19.763}, "sites": [["Na", "3a", 0, 0, 0], ["Pa", "3b", 0, 0, 0.5], ["P", "6c", 0, 0, 0.2367]], "relaxed_in": "r²SCAN", "starting_structure": "a calculated one from the Alexandria database"}, "ground_state": {"method": "r²SCAN", "program": "dft", "energy_above_hull_meV_per_atom": 0, "magnetic_order": "none"}, "notes_on_the_results": {"notes": ["Every transition is moved up by 0.60 eV, which makes the least direct gap 2.05 eV, as in HSE06. The band gap in HSE06 is 1.93 eV, and without phonons nothing is absorbed between the two.", "The transition across r²SCAN's least direct gap, at a point near k = (0.01, 0.29, 0.94), is weak: its Kane energy 2|p|²/m is 0.14 eV, as a mean over polarisations (0.02 across c and 0.40 along c). The first transition at that point whose mean Kane energy is 1 eV or more lies 1.66 eV higher. But absorption is strong just above that gap, so the transition across the least direct gap doesn't describe the edge.", "Up to 9 eV, the mean ε₂, smoothed by 0.1 eV, has peaks of 19 at 2.5 eV, 13 at 3.7 eV, 8.9 at 5.9 eV and 7.6 at 7.0 eV.", "Light of 589 nm lies above the direct gap, so the index there is the real part of a complex one, which we haven't tested and which can change fast with the wavelength. The mean index doesn't rise from 656 nm to 486, where it is 4.01 and 3.88, so it has no Abbe number.", "Sunlight (AM1.5G) offers 16.1 mA/cm² above the band gap of 1.93 eV, of which a film 500 nm thick on a mirror, with no reflection at its front, absorbs 13.6 by direct transitions. With only the radiative loss of a perfect absorber with that gap, a film's efficiency would be 20.4%.", "Spin–orbit coupling, which is left out, narrows the least direct gap by 0.08 eV, and may move the onsets by as much."]}, "run_times": {"this_property": ["HSE06 single point with band energies (4 atoms, 196 k-points, bands at 10 k-points): 50 s on 16 vCPUs (AMD EPYC).", "r²SCAN single point with independent-particle optics (4 atoms, 196 k-points, 47 bands, k·p interpolation between the k-points): 22 s on 4 vCPUs (Intel Xeon).", "r²SCAN single point with independent-particle optics (4 atoms, 196 k-points, 1 k-point for the optics, 19 empty bands): 7 s on 4 vCPUs (Intel Xeon).", "Together these used 15 vCPU-minutes."]}}